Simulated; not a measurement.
{"formula": "Zr5Au3S", "space_group": "P6_3/mcm", "property": "magnetic moments under pressure", "method": {"name": "r²SCAN, from cells of slightly less and more volume with the shape and atoms relaxed, at 0 K", "program": "dft", "known_error": "In our tests of r²SCAN on three strongly magnetic metals, the net moment's fall with pressure was within 12% of the measured one in two of them, but three times too small in YFe₂, and in 29 crystals whose d ln m/d ln V was 1 or more, another meta-GGA found no magnetic order in half, and typically differed by a factor of two in the rest."}, "notes": ["The values leave out spin–orbit coupling."], "caution": "The crystal's structure or ground state is in some doubt; see the notes after the results.", "structure": {"cell": {"a": 8.511, "c": 5.611}, "sites": [["Zr", "4d", "1/3", "2/3", 0], ["Zr", "6g", 0.2521, 0, 0.25], ["Au", "6g", 0.5971, 0, 0.25], ["S", "2b", 0, 0, 0]], "relaxed_in": "r²SCAN", "starting_structure": "a guess, made by putting other elements into another crystal's structure, and relaxing or resizing it with learned potentials"}, "values": {"log_moment_slope_with_log_volume": 2.2, "hydrostatic_bulk_modulus_GPa": 138}, "ground_state": {"method": "r²SCAN", "program": "dft", "energy_above_hull_meV_per_atom": 0, "magnetic_order": "ferromagnetic", "kind_of_order_is_decided_in_this_method": false}, "notes_on_the_results": {"notes": ["With 2% less and more volume (steps of 0.02 in ln V), and the shape and atoms relaxed, in the same magnetic order, the pressure changes by +2.89 and −2.64 GPa, which is a bulk modulus of 138 GPa. Each 1% of volume changes a by 0.28% and c by 0.45%.", "The integral of the spin density's size, which is 0.10 μB per atom, changes by −4.30% when squeezed and by +4.48% when stretched, so d ln m/d ln V is 2.20. The net moment changes by −0.030 and +0.033 μB per formula unit.", "The remaining notes are on the crystal's structure and ground state.", "The magnetic order is undecided, since the lowest states are too close to rank with confidence. DFT often gives a metal weak moments that the real one lacks, so this one's may not be real."]}, "run_times": {"this_property": ["r²SCAN relaxation in a fixed cell, 7 runs (18 atoms, 324 k-points, spin-polarised): from 36 s (1 step) to 2.2 min (2 steps) on 16 vCPUs (Intel Xeon), summing to 8.6 min."]}}